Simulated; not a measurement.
{"formula": "TaVAl2", "space_group": "P4/mmm", "property": "magnetic moments under pressure", "method": {"name": "r²SCAN, from cells of slightly less and more volume with the shape and atoms relaxed, at 0 K", "program": "dft", "known_error": "In our tests of r²SCAN on three strongly magnetic metals, the net moment's fall with pressure was within 12% of the measured one in two of them, but three times too small in YFe₂, and in 29 crystals whose d ln m/d ln V was 1 or more, another meta-GGA found no magnetic order in half, and typically differed by a factor of two in the rest."}, "notes": ["The values leave out spin–orbit coupling."], "caution": "The crystal's structure or ground state is in some doubt; see the notes after the results.", "structure": {"cell": {"a": 3.876, "c": 4.11}, "sites": [["Ta", "1a", 0, 0, 0], ["V", "1c", 0.5, 0.5, 0], ["Al", "2e", 0, 0.5, 0.5]], "relaxed_in": "r²SCAN", "starting_structure": "a calculated one from the Alexandria database"}, "values": {"log_moment_slope_with_log_volume": 3.4, "hydrostatic_bulk_modulus_GPa": 152}, "ground_state": {"method": "r²SCAN", "program": "dft", "energy_above_hull_meV_per_atom": 59, "magnetic_order": "antiferromagnetic"}, "notes_on_the_results": {"notes": ["With 2% less and more volume (steps of 0.02 in ln V), and the shape and atoms relaxed, in the same magnetic order, the pressure changes by +3.17 and −2.92 GPa, which is a bulk modulus of 152 GPa. Each 1% of volume changes a by 0.34% and c by 0.31%.", "The integral of the spin density's size, which is 0.34 μB per atom, changes by −6.86% when squeezed and by +6.74% when stretched, so d ln m/d ln V is 3.40.", "The remaining notes are on the crystal's structure and ground state.", "Only some starts reach its moments, and DFT often gives such a metal moments that the real one lacks, so this one's may not be real."]}, "run_times": {"this_property": ["r²SCAN relaxation in a fixed cell, 5 runs (8 atoms, 700 k-points, spin-polarised, 1 step): 6 to 13 s each on 16 vCPUs, summing to 45 s."]}}